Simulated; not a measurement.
{"formula": "SnV5(PO4)6", "space_group": "P1", "property": "plasma frequency and Fermi velocity", "method": {"name": "r²SCAN+U (U = 1 eV on V)", "program": "The DFT code and BoltzTraP2 26.3.1", "known_error": "In our tests on 28 metals, its plasma frequencies missed the measured ones by 13% in the median and were mostly too high, most of all in the magnets Fe and FeSn, at 1.7 and 2.6 times the measured."}, "notes": ["BoltzTraP2 interpolated the bands from 666 irreducible k-points. The sums over the Fermi surface are at 300 K, without spin–orbit coupling. The plasma frequency is Drude's, unscreened. All electrons are taken to have one mean free path λ, which isn't calculated. Correlations that make electrons heavier are left out.", "These figures depend on the U, and this method can leave a real Mott insulator metallic.", "These are the figures of the magnetic order that is given, and can change much with that order.", "The remaining notes are on the crystal's structure and ground state.", "r²SCAN+U can choose the wrong magnetic order, or give one to a crystal that really has none.", "With a U, an order of the d orbitals can distort a crystal far more than it really does."], "caution": "Some of these results are doubtful; see the notes after them.", "values": {"plasma_frequency_eV": 0.22, "rms_fermi_velocity_1e5_m_per_s": 0.31, "resistivity_times_mean_free_path_1e-16_ohm_m2": 350, "lowest_plasma_frequency_eV": 0.08, "highest_plasma_frequency_eV": 0.32, "resistivity_times_mean_free_path_along_best_axis_1e-16_ohm_m2": 178, "resistivity_times_mean_free_path_along_worst_axis_1e-16_ohm_m2": null, "spin_polarisation_of_current_percent": 100}, "structure": {"cell": {"a": 8.462, "b": 8.473, "c": 8.501, "alpha": 60.76, "beta": 60.96, "gamma": 60.88}, "sites": [["Sn", "1a", 0, 0, 0], ["V", "1a", 0.1476, 0.1465, 0.147], ["V", "1a", 0.2872, 0.2821, 0.288], ["V", "1a", 0.4992, 0.5007, 0.5006], ["V", "1a", 0.6453, 0.6418, 0.644], ["V", "1a", 0.7888, 0.782, 0.7844], ["P", "1a", 0.1006, 0.6821, 0.3943], ["P", "1a", 0.1941, 0.5965, 0.891], ["P", "1a", 0.3971, 0.0987, 0.6852], ["P", "1a", 0.5988, 0.8888, 0.1922], ["P", "1a", 0.6858, 0.3951, 0.0998], ["P", "1a", 0.8894, 0.1886, 0.5959], ["O", "1a", 0.0372, 0.6459, 0.8216], ["O", "1a", 0.0492, 0.203, 0.4005], ["O", "1a", 0.0879, 0.8852, 0.2364], ["O", "1a", 0.1421, 0.5313, 0.3212], ["O", "1a", 0.1615, 0.7495, 0.9595], ["O", "1a", 0.2067, 0.3993, 0.0501], ["O", "1a", 0.2377, 0.0847, 0.887], ["O", "1a", 0.253, 0.6422, 0.4662], ["O", "1a", 0.3213, 0.1405, 0.5359], ["O", "1a", 0.3942, 0.5817, 0.7344], ["O", "1a", 0.4018, 0.0496, 0.2088], ["O", "1a", 0.4641, 0.2536, 0.6469], ["O", "1a", 0.5366, 0.3231, 0.1361], ["O", "1a", 0.5528, 0.8983, 0.7024], ["O", "1a", 0.5806, 0.7303, 0.3916], ["O", "1a", 0.6469, 0.4622, 0.2532], ["O", "1a", 0.6465, 0.8269, 0.0327], ["O", "1a", 0.7065, 0.5521, 0.8985], ["O", "1a", 0.7318, 0.3881, 0.5819], ["O", "1a", 0.7527, 0.9536, 0.1658], ["O", "1a", 0.8235, 0.0307, 0.6413], ["O", "1a", 0.8898, 0.2363, 0.0831], ["O", "1a", 0.8997, 0.699, 0.5488], ["O", "1a", 0.9573, 0.1544, 0.7505]], "relaxed_in": "r²SCAN+U (U = 1 eV on V)", "starting_structure": "a calculated one from the Materials Project"}, "ground_state": {"method": "r²SCAN+U", "program": "dft", "energy_above_hull_meV_per_atom": 48, "magnetic_order": "ferrimagnetic", "kind_of_order_is_decided_in_this_method": false}, "notes_on_the_results": {"notes": ["The plasma frequency is 0.32 eV along [11−1], 0.20 at 10° from [1−1−1] and 0.08 at 10° from [1−11], with a root mean square of 0.22.", "The resistivity times λ is 178 × 10⁻¹⁶ Ω m² along [11−1], 398 at 9° from [1−1−1] and 2200 at 9° from [1−11], with a harmonic mean of 350. A product of over 999 isn't given as a value, since it is only rough, and the k-mesh's noise can make it far too low.", "The mean plasma frequency is 0.22 eV for the majority spin and 0.00 eV for the minority spin, which add in squares. In these sums the two spins have 0.23 and 0.00 states per eV and atom. With one relaxation time, the current's spin polarisation is 100%, in favour of the majority spin.", "A plasma frequency under 0.2 eV may be mostly the k-mesh's noise.", "The remaining notes are on the crystal's structure and ground state.", "The crystal's structure is within 0.1 Å of space group R3.", "The crystal's relaxation began in space group R3 with 36 atoms in the primitive cell, and didn't keep that symmetry.", "The magnetic order is undecided, since the lowest states are too close to rank with confidence.", "The ground state's Fermi level lies about 0.1 eV below a gap of about 1.2 eV, with 1 hole between them for every 36 atoms.", "The crystal comes out as a metal with its U, which suits insulators: a U favours moments, and an order of charges or orbitals that would open a gap can be missed."]}, "run_times": {"this_property": ["r²SCAN+U single point with band energies, 6 runs (36 atoms, 6×6×6 k-mesh, spin-polarised): from 4.5 min (bands at 112 k-points) to 8.7 min (bands at 320 k-points) on 16 vCPUs (AMD EPYC), summing to 44 min.", "BoltzTraP2, band interpolation and Boltzmann transport, 3 runs (36 atoms, 6 bands): from 3 s (112 irreducible k-points) to 5 s (666 irreducible k-points) on 4 vCPUs (AMD EPYC), summing to 11 s.", "Together these used 12 vCPU-hours."]}}